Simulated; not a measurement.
{"formula": "TiCu2", "space_group": "Cmcm", "property": "phonon-limited electrical resistivity", "method": {"name": "An attempt at harmonic phonons and their coupling to the electrons by linear response in r²SCAN, without spin–orbit coupling, and then at the Boltzmann equation, whose result our own script scales to the converged plasma energy", "program": "dft", "known_error": "In our tests it gave 0.35 to 1.6 times the measured resistivities of 37 compounds, and typically 0.85 times."}, "notes": ["The remaining notes are on the crystal's structure and ground state.", "r²SCAN can give a metal moments that are too large, or that the real one lacks, and can choose the wrong order."], "caution": "Some of these results are doubtful; see the notes after them.", "structure": {"cell": {"a": 7.958, "b": 4.523, "c": 4.374}, "sites": [["Ti", "4c", 0, 0.2044, 0.25], ["Cu", "8g", 0.1733, 0.6871, 0.25]], "relaxed_in": "r²SCAN", "starting_structure": "a calculated one from the Materials Project"}, "values": {"resistivity_300K_microohm_cm": null}, "ground_state": {"method": "r²SCAN", "program": "dft", "energy_above_hull_meV_per_atom": 0, "magnetic_order": "antiferromagnetic"}, "notes_on_the_results": {"notes": ["No value is given. The ground state has moments, which a run in PBEsol didn't keep, and this calculation is of the crystal without them.", "It is a semimetal or a poor metal, with a plasma energy of 1.5 eV in r²SCAN, whose few carriers depend too much on the functional and the mesh. The run's numbers follow all the same. They may be far off.", "The DFT code relaxed the crystal again in r²SCAN, where its volume is 0.5% smaller. Linear response gave its harmonic phonons and their coupling to the electrons, on a mesh that stands for a supercell 13 Å wide. The electrons' smearing of 0.4 eV, with which the phonons were calculated, can hide a weak charge-density wave. For the sums over the Fermi surface, the phonons and their coupling were interpolated onto a much denser mesh.", "By the Boltzmann equation, phonons give a perfect crystal 52.3 μΩ cm at 300 K, as the inverse of its mean conductivity. It is 86.9 along a, 64.5 along b and 33.0 along c.", "Carriers, in r²SCAN: a plasma energy of 1.46 eV, 0.24 states per eV per atom at the Fermi level, and a root mean square speed of 0.21 × 10⁶ m/s. The plasma energy is a root mean square over directions. It is 1.12 along a, 1.38 along b and 1.79 along c. The density of states is averaged over much less than 0.1 eV, and a mean over that range differs from it.", "Scattering: λ = 0.08, and λ_tr = 0.09 with each collision counted by how much it turns the current. Half of λ_tr comes from phonons under 18.4 meV. The lifetime, by Drude's formula, is 44.1 fs.", "In μΩ cm, the resistivity is 1207 λ_tr over the square of the plasma energy in eV, times 0.94 for how fully 300 K excites the phonons, and times 1.10 for the rest: the current favours the states that scatter least, and the bands change within kT of the Fermi level. With only the temperature and the phonons' excitation changed, as in Ziman's formula, it rises by 0.373% per K at 300 K, and falls to 7.3 μΩ cm at 77 K, where that formula errs high. Half of the resistivity at 77 K comes from phonons under 14.4 meV.", "The mean free path, weighted by the current, is 12.4 nm. A square wire 8 nm wide along c, the best of three directions at right angles, would have 73.3 μΩ cm, if its walls scatter every electron diffusely. Wires in other directions may differ: in our two tests on cubic metals, they gave up to 7% more in NiAl, and about twice as much in ReO₃.", "By Drude's formula, the resistivity is scaled from the plasma energy on the Fermi surface's mesh to the converged one. The mean free path isn't scaled, and its change with the mesh isn't given. With an eighth of the points on the mesh for the Fermi surface, the resistivity comes out 3% lower, and changes by up to 10% along single directions, and the wire's differs by 6%. That is usually mostly the coarser mesh's own error, and no error bar. The density of states on the mesh for the Fermi surface is 15% below the converged one, so λ is probably about as much too low. The figure that is given for the states at the Fermi level is the converged one, and not the mesh's. The phonons' own mesh wasn't refined. The phonons were calculated directly at none of the wavevectors that would double the primitive cell, so an instability there could be missed."]}, "run_times": {"this_property": ["r²SCAN single point, 2 runs (6 atoms): 5 s (120 k-points) and 16 s (1,152 k-points) on 4 vCPUs (AMD EPYC).", "r²SCAN relaxation (6 atoms, 504 k-points, 7 steps): 22 s on 4 vCPUs (AMD EPYC).", "r²SCAN DFPT electron–phonon coupling with its ground state, Boltzmann resistivity and Eliashberg equations (6 atoms, 9×9×9 k-mesh, 3×3×3 q-mesh, 20×20×20 fine k- and q-mesh): 60 min on 60 vCPUs (Intel Xeon).", "Together these used 60 vCPU-hours."]}}